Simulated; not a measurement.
{"formula": "C2H6AlCl3Se", "space_group": "Pbcm", "property": "electric field gradients and quadrupole couplings", "method": {"name": "r²SCAN+rVV10", "program": "dft", "known_error": "In our tests on 74 crystals, 83 quadrupole couplings of various elements lay typically 10% from the measured ones, and within 25% four times in five, though small ones can be far off."}, "notes": ["The gradients are for atoms at rest. Vzz is the tensor's principal value of largest size. A coupling is the size of eQVzz/h, for the isotope's tabulated quadrupole moment Q (Stone, IAEA, INDC(NDS)-0833, 2021). A site's number counts its element's sites in the structure's order.", "Our tests had no ²H. Where water or a CH₃, NH₃ or NH₄ group turns, a measured coupling is an average, and can be far smaller.", "The remaining notes are on the crystal's structure and ground state.", "In a crystal of molecules, the gap in r²SCAN+rVV10 was typically 35 to 45% narrower than by G₀W₀ in our tests."], "structure": {"cell": {"a": 6.143, "b": 12.519, "c": 10.283}, "sites": [["Al", "4d", 0.0504, 0.0583, 0.25], ["C", "8e", 0.3452, 0.6435, 0.6094], ["H", "8e", 0.2556, 0.6388, 0.5185], ["H", "8e", 0.4276, 0.7199, 0.6199], ["H", "8e", 0.458, 0.5771, 0.6187], ["Se", "4d", 0.1323, 0.8632, 0.25], ["Cl", "4d", 0.2957, 0.5719, 0.25], ["Cl", "8e", 0.1846, 0.1208, 0.0753]], "relaxed_in": "r²SCAN+rVV10", "starting_structure": "a measured one from the Crystallography Open Database"}, "values": {"sites": {"Al": {"Vzz_1e21_V_per_m2": 1.6, "asymmetry": 0.4, "isotope": "27Al", "quadrupole_coupling_size_MHz": 5.68, "highest_NQR_line_MHz": 1.66}, "C": {"Vzz_1e21_V_per_m2": 3.61, "asymmetry": 0.06}, "H1": {"Vzz_1e21_V_per_m2": 2.81, "asymmetry": 0.04, "isotope": "2H", "quadrupole_coupling_size_MHz": 0.194, "highest_NQR_line_MHz": 0.147}, "H2": {"Vzz_1e21_V_per_m2": 2.78, "asymmetry": 0.03, "isotope": "2H", "quadrupole_coupling_size_MHz": 0.192, "highest_NQR_line_MHz": 0.145}, "H3": {"Vzz_1e21_V_per_m2": 2.79, "asymmetry": 0.04, "isotope": "2H", "quadrupole_coupling_size_MHz": 0.193, "highest_NQR_line_MHz": 0.147}, "Se": {"Vzz_1e21_V_per_m2": -36.6, "asymmetry": 0.59}, "Cl1": {"Vzz_1e21_V_per_m2": 11.3, "asymmetry": 0.14, "Vzz_axis": "towards a neighbouring Al", "isotope": "35Cl", "quadrupole_coupling_size_MHz": 22.4, "highest_NQR_line_MHz": 11.2}, "Cl2": {"Vzz_1e21_V_per_m2": 11.9, "asymmetry": 0.06, "Vzz_axis": "towards a neighbouring Al", "isotope": "35Cl", "quadrupole_coupling_size_MHz": 23.5, "highest_NQR_line_MHz": 11.7}}}, "ground_state": {"method": "r²SCAN+rVV10", "program": "dft", "energy_above_hull_meV_per_atom": 36, "magnetic_order": "none"}, "notes_on_the_results": {"notes": ["By Löwdin's projections, Cl1's p orbital along the axis of Vzz holds 1.70 electrons, and the two across it 1.90 each on average; Cl2's p orbital along the axis of Vzz holds 1.70 electrons, and the two across it 1.90 each on average. These counts move charge from anions to cations, so they compare only between sites with like neighbours, and to about 0.03 electron. In our tests such counts followed large changes of a gradient, but not always those of about 10%."]}, "run_times": {"this_property": ["r²SCAN+rVV10 single point with electric field gradients (52 atoms, 48 k-points): 21 s on 16 vCPUs (Intel Xeon).", "r²SCAN+rVV10 single point (52 atoms, 48 k-points): 23 s on 16 vCPUs (Intel Xeon).", "Together these used 12 vCPU-minutes."]}}